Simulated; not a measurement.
{"formula": "CaAu3Bi", "space_group": "Cmcm", "property": "optical response and colour of a metal", "method": {"name": "r²SCAN", "program": "dft", "known_error": "In our tests on 21 metals, its reflectance near 633 nm missed the measured one by 4 percentage points in the median, but by 19 to 28 in copper, TiN and AuAl₂, and in an earlier test by 38 in VN."}, "notes": ["The spectrum is that of independent particles, without local fields or spin–orbit coupling. The free electrons' damping isn't calculated, but taken as 0.1 eV. The transitions between bands are smeared by 0.1 eV, and their lifetimes, which would smooth peaks and dips, are left out.", "A reflectance is a flat surface's at normal incidence, and the colour is that of its mirror reflection in daylight. They and ε are means over polarisations. The film is free-standing and has that mean ε, and the sunlight is AM1.5G. The sphere is far smaller than the wavelength, and a value for a range is a mean over photon energy.", "r²SCAN puts the filled d bands of Au too high, so any transitions from them begin too low, in a true metal by some tenths of an eV.", "The lowest plasmon is taken as the first energy at which ε₁ rises through zero with an ε₂ under 2, or under 5 if that zero is sharp. The strongest peak of energy loss can lie far higher. Over 8 eV ε₁ often grazes zero, so the plasmon can be many eV wide, and another zero could have counted. Its energy hasn't been tested against measurement."], "values": {"unscreened_plasma_energy_of_free_electrons_eV": 4.72, "least_unscreened_plasma_energy_over_polarisations_eV": 4.1, "polarisation_of_plasmon_and_onset": "along c", "lowest_plasmon_eV": 10.78, "interband_onset_eV": null, "reflectance_percent": {"450 nm": 55, "550 nm": 59, "633 nm": 60, "650 nm": 61}, "permittivity_at_633_nm": {"ε1": -7.2, "ε2": 16}, "interband_ε2": {"0.5 eV": 103, "0.75 eV": 55, "1 eV": 35, "1.25 eV": 26, "1.5 eV": 19, "2 eV": 15, "3 eV": 8.3, "5 eV": 5.7}, "plasmonic_quality_−ε1/ε2_at_633_nm": 0.46, "colour_CIELAB": {"L*": 82, "a*": 0, "b*": 3, "C*": 3}, "sunlight_absorbed_by_an_opaque_piece_percent": 33, "daylight_through_a_10_nm_film_percent": 29, "width_of_hyperbolic_range_eV": 0.0, "absorption_of_a_small_sphere_in_water_um2_per_um3": {"400 to 700 nm": 22, "700 to 1350 nm": 4.8}, "mean_interband_ε2_from_800_to_2500_nm": 43}, "structure": {"cell": {"a": 3.706, "b": 28.177, "c": 4.489}, "sites": [["Ca", "4c", 0, 0.0741, 0.25], ["Au", "4c", 0, 0.3787, 0.25], ["Au", "4c", 0, 0.4735, 0.25], ["Au", "4c", 0, 0.6818, 0.25], ["Bi", "4c", 0, 0.7925, 0.25]], "relaxed_in": "r²SCAN", "starting_structure": "a calculated one from the Alexandria database"}, "ground_state": {"method": "r²SCAN", "program": "dft", "energy_above_hull_meV_per_atom": 81, "magnetic_order": "none"}, "notes_on_the_results": {"notes": ["The free electrons' plasma energy is 4.72 eV (4.6 along a, 4.1 along b and 5.3 along c). The plasmon is given for light polarised along c, where the crystal conducts best. With the transitions between bands, the lowest plasmon lies at 10.78 eV, where that polarisation's ε₁ rises through zero and ε₂, with the free electrons' part, is 1.2.", "For light polarised along c, the ε₂ of the transitions between bands is already over 1 at 0.3 eV, the lowest energy that is looked at, so no onset is given. A clear window, in which it stays under 1 just above the plasmon, is looked for only where the plasmon lies under 5 eV.", "At 633 nm, depending on the polarisation, it reflects 56% along a, 64% along b and 61% along c, a contrast of 7 points by the unrounded values.", "The absorption of a small sphere of it in water has no strong, clear peak between 0.5 and 5 eV, but rises to 83 μm² per μm³ by 5 eV. The sphere's plasmon needs ε₁ near −3.5 and a small ε₂."]}, "run_times": {"this_property": ["r²SCAN single point with independent-particle optics (10 atoms, 384 k-points, 192-point k-mesh for the optics, 162 bands, k·p interpolation between the k-points): 4.0 min on 4 vCPUs (Intel Xeon)."]}}